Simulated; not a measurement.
{"formula": "Nb3MnRh4", "space_group": "Pmma", "property": "Bader charges", "method": {"name": "r²SCAN, with Bader's analysis of the density", "program": "our DFT code", "known_error": "In our tests on over 100 crystals, our DFT code's and VASP's mean charges of an element differed by 0.01 e in the median, and by about 0.3 e at most, in perchlorates, where our DFT code's match a calculation with all the electrons."}, "notes": ["Sites are numbered by element in the order of the structure's list, and are given only where an element's atoms differ by 0.05 e or more.", "A Bader charge is not an oxidation state: in a salt it's usually smaller, and in an alloy it also counts how the atoms share the space.", "Our own script averages the atoms' charges, and gives any maximum of the density on a bond between two like atoms of a non-metal or metalloid to those atoms.", "Electrons between the atoms, as in an electride, count as an atom's unless the density has a maximum there.", "The remaining notes are on the crystal's structure and ground state.", "r²SCAN can give a metal moments that are too large, or that the real one lacks, and can choose the wrong order."], "structure": {"cell": {"a": 9.022, "b": 5.67, "c": 4.765}, "sites": [["Nb", "2a", 0, 0, 0], ["Nb", "2e", 0.25, 0, 0.3885], ["Nb", "2f", 0.25, 0.5, 0.3601], ["Mn", "2b", 0, 0.5, 0], ["Rh", "4h", 0, 0.2545, 0.5], ["Rh", "4k", 0.25, 0.2564, 0.8715]], "relaxed_in": "r²SCAN", "starting_structure": "a calculated one from the Alexandria database"}, "values": {"mean_charges_e": {"Nb": 1.12, "Mn": 0.62, "Rh": -1.0}, "charges_of_unlike_sites_e": {"Nb1": 1.16, "Nb2": 1.09, "Nb3": 1.13}, "mean_basin_volumes_Å3": {"Nb": 13.4, "Mn": 11.3, "Rh": 17.6}}, "ground_state": {"method": "r²SCAN", "program": "our DFT code", "energy_above_hull_meV_per_atom": 18, "magnetic_order": "antiferromagnetic"}, "run_times": {"this_property": ["Our DFT code, r²SCAN single point with Bader charges (32 atoms, 180 k-points, spin-polarised): 2.2 min on 16 vCPUs (Intel Xeon)."]}}